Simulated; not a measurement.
{"property": "hyperfine couplings of a paramagnetic defect, as ESR and ENDOR would see them", "host": "bixbyite In₂O₃", "formula": "In2O3", "defect": "Al on a site of In next to Mo on a site of In", "symbol": "Al_In–Mo_In", "charge": 1, "spin_S": "1", "lies_on": "site 1 of In's 2 kinds (6 O at a mean 2.18 Å in the crystal) and site 2 of In's 2 kinds (6 O at a mean 2.19 Å in the crystal)", "method": "Every coupling is calculated by DFT, and not measured, in the plane-wave PAW program VASP 6.6.1 (a patched build), with the tensors as in Szász, Hornos, Marsman and Gali (Phys. Rev. B 88, 075202). Each is under its method's name: the screened hybrid HSE06; DD-PBE0, an unscreened hybrid with a share of 1/ε∞ = 0.232 of exact exchange (with ε∞ from r²SCAN in our DFT code); the meta-GGA r²SCAN; or the GGA PBEsol. With less exact exchange a trapped carrier tends to spread further. The cell has 160 sites, on r²SCAN's lattice from our DFT code, with one mean-value k-point, a cutoff of 400 eV and the PAW files Al_GW, In_d, Mo_sv_GW and O. The starting structure and the spin came from an earlier search over sites, shapes and spins, in r²SCAN and HSE06 in our DFT code. HSE06 relaxed it at that spin, aiming at forces under 0.05 eV/Å. Each method was then made self-consistent at that one structure and spin, from HSE06's orbitals. To show the one k-point's error, which is probably smaller in the hybrids, PBEsol was also run on a 2×2×2 Monkhorst–Pack mesh. The contact term includes VASP's perturbative term for the core's polarisation at Mo and O, which VASP finds with a GGA's potential in every method. It leaves out the frozen core's polarisation at Al and In. No zero-field splitting is given, since this method can't give one for spins on heavier atoms or on separate anions. The calculation is scalar-relativistic, with no spin–orbit coupling, and so has no g shift and no orbital term. It has no vibrations either. Nuclear spins, moments and abundances are from EasySpin's table, after Stone (IAEA INDC(NDS)-0658 and 0650).", "lab_check": "For transition-metal guests' own nuclei, the method missed its check against 28 measured couplings: HSE06's median error in a coupling's size was 39%, with 8 within 30%. DD-PBE0's was 39%, r²SCAN's 51% and PBEsol's 48%. Even the 16 d³ and d⁵ ions of V to Fe, which have little orbital moment, were all too small in size in HSE06, by 30 to 57%. The 5 d⁷ and d⁸ ions of Co, Ni and Cu, whose orbital term is left out, were all too large, by 15 to 216%. For nuclei other than transition-metal guests' own, the method passed its check against 73 measured couplings of 45 centres: HSE06's median error in a coupling's size was 7%, with 65 within 30%. DD-PBE0's was 7%, r²SCAN's 10% and PBEsol's 19%. HSE06's median error in 16 measured quadrupole couplings' sizes was 8%, and 58 of 71 centres had the point group of their source's model. Signs weren't checked, and many of the measured values were read from abstracts or from others' tables. Another 8 measured centres have no finished calculation.", "known_error": "In tests in HSE06 on a few centres, the largest coupling of the atom with the most spin changed by up to 7% in a cell twice as large (5 centres, in SiC, AlN, Si₃N₄ and HfO₂), by up to 3% with a higher cutoff and finer grids (9 centres), and by under 1% when relaxed further (10). In the first two of those tests, weaker couplings changed by up to 11% and 6%. All of those were at the Γ point. For five more centres in smaller cells of InGaZnO₄, In₂O₃ and ZnO, three of them at a mean-value point, the higher cutoff and finer grids changed none by over 4%. In narrower gaps the spin reaches further, and the errors are larger: for Se⁺ in Si, in PBEsol, 512 sites on a mesh changed the nearest Si's coupling by about 20%, and a weaker one by over a factor of two. Each PAW file was tested on a few small radicals or free ions, against all-electron X2C in PySCF in the same functional, with the coupling's operator by our own code. Each isotope below has VASP's error in a for the worst test with s-like spin, and for the worst with pure p or d spin, whose a comes from polarisation alone, where there was such a test. Those errors are percentages of the all-electron HSE06 value, and a positive one lies on the side away from zero. With p or d spin, much of r²SCAN's and PBEsol's difference from HSE06 in a is this error in the core's treatment, so b and the atoms' spins compare the functionals more fairly. The field gradients weren't tested in that way. Quadrupole couplings of B, Zn, Ga, Ge and In may be somewhat off. Searching 61 defects again, with three times the random moves, found a lower state at 7 of their 183 stable charges (4%).", "definitions": "Couplings are for H = S·A·I, with the state's whole spin S, and include the sign of the isotope's magnetic moment. The isotropic part a is the contact term. The axial part b is half of the dipolar principal value of largest size, so an axial tensor has a + 2b along its axis and a − b across it. At g = 2, 28.0 MHz splits a line by 1 mT. Vzz is the electric field gradient's principal value of largest size, and η is |Vxx − Vyy|/|Vzz|. In the methods other than HSE06, b and Vzz are from the principal values whose axes lie nearest to HSE06's. An atom's spin is the net spin, in electrons, of all the space that is nearer to it than to any other atom, so a vacancy's is shared among its neighbours. The parts by angular momentum are those within its PAW sphere, which misses much of a diffuse orbital and can take in some of a neighbour's. Places are in Å from the defect's middle. They and the axes are in the Cartesian frame of the primitive cell below. A small v is a vacancy.", "notes": ["In PBEsol and PBEsol on the mesh a level is partly filled, or a filled one lies above an empty one, so there the state isn't a gapped ground state at this spin.", "Spin lies in the d shell of Mo. Except in high-spin d⁵ and octahedral d³, the missing orbital term can change its couplings by up to a factor of three, or even their sign.", "The quadrupole coupling of Al may be somewhat too small, through its PAW file."], "structure_in_HSE06": {"in_words": "One Mo lies on a 6-fold site of In, with 6 O at 2.01 to 2.17 Å. One Al lies on a 6-fold site of In, with 6 O at 1.94 to 2.15 Å. Those two atoms are 3.30 Å apart.", "atoms_as_element_x_y_z_spin": ["Mo 1.09 0.04 -1.24 1.64", "Al -1.09 -0.04 1.24 0.01", "O -2.36 -1.27 2.05 0.00", "O -2.30 0.83 -0.06 0.00", "O 0.20 -0.81 2.51 0.00", "O -0.21 -1.24 -0.07 0.03", "O -1.86 1.29 2.49 0.00", "O 0.36 1.19 0.24 0.04", "O 2.55 -0.91 -0.23 0.07", "O 0.45 -1.21 -2.68 0.04", "O 2.56 0.92 -2.32 0.05", "O -0.09 1.38 -2.42 0.04"]}, "spin_on_all_atoms_by_element": {"HSE06": {"Al": 0.01, "In": 0.05, "Mo": 1.64, "O": 0.3}, "DD-PBE0": {"Al": 0.01, "In": 0.06, "Mo": 1.63, "O": 0.31}, "r²SCAN": {"Al": 0.01, "In": 0.07, "Mo": 1.6, "O": 0.33}, "PBEsol": {"Al": 0.01, "In": 0.17, "Mo": 1.33, "O": 0.49}, "PBEsol on the mesh": {"Al": 0.01, "In": 0.2, "Mo": 1.3, "O": 0.49}}, "isotopes": {"⁹⁵Mo": {"I": "5/2", "γ/2π_MHz/T": -2.788, "Q_barn": -0.022, "natural_abundance_percent": 15.92, "tests_on_radicals": {"with pure d spin": {"all_electron_a_in_HSE06_MHz": 182, "VASP's_error_percent": {"HSE06": -7, "r²SCAN": -14, "PBEsol": -7}}}}, "²⁷Al": {"I": "5/2", "γ/2π_MHz/T": 11.103, "Q_barn": 0.1466, "natural_abundance_percent": 100.0, "tests_on_radicals": {"with s-like spin": {"all_electron_a_in_HSE06_MHz": 640, "VASP's_error_percent": {"HSE06": -1, "r²SCAN": -5, "PBEsol": 0}}, "with pure p spin": {"all_electron_a_in_HSE06_MHz": -118, "VASP's_error_percent": {"HSE06": 4, "r²SCAN": 11, "PBEsol": -4}}, "VASP's_error_in_b_in_HSE06_percent": 0}}, "¹¹⁵In": {"I": "9/2", "γ/2π_MHz/T": 9.386, "Q_barn": 0.77, "natural_abundance_percent": 95.71, "tests_on_radicals": {"with s-like spin": {"all_electron_a_in_HSE06_MHz": 3007, "VASP's_error_percent": {"HSE06": -3, "r²SCAN": 0, "PBEsol": 1}}, "with pure p spin": {"all_electron_a_in_HSE06_MHz": -489, "VASP's_error_percent": {"HSE06": -3, "r²SCAN": 2, "PBEsol": -2}}, "VASP's_error_in_b_in_HSE06_percent": 0}}, "¹⁷O": {"I": "5/2", "γ/2π_MHz/T": -5.774, "Q_barn": -0.0256, "natural_abundance_percent": 0.038, "tests_on_radicals": {"with s-like spin": {"all_electron_a_in_HSE06_MHz": -275, "VASP's_error_percent": {"HSE06": 3, "r²SCAN": 15, "PBEsol": 6}}, "with pure p spin": {"all_electron_a_in_HSE06_MHz": -58.8, "VASP's_error_percent": {"HSE06": 5, "r²SCAN": 69, "PBEsol": 19}}, "VASP's_error_in_b_in_HSE06_percent": 2}}}, "about_the_shells": "No symmetry was imposed on the runs. The approximate point group has those of the crystal's operations that keep the nearby atoms within 0.07 Å (0.2 Å in a flexible network, if its bonds match), and the main spins and their couplings within 15%, in HSE06 or on a mesh if one was run. Spins and tensors are averaged over it, since the supercell and its k-point often have less symmetry than the defect. Where they split like nuclei by more than that, the group found is too low. A shell is the nuclei of one element that lie about as far from the defect's middle and whose principal values match within about 5% of the largest, by symmetry or by chance. Its values are their mean, and its place, neighbours and axis are those of one of them. Only the defect's own atoms, those with the most spin and the most strongly coupled are given, and none that lies nearly as close to the defect's image in the next cell. The values are for one frozen structure, whose spin can be gathered on fewer atoms than ESR finds. A real centre that hops or tunnels between like distortions shows their average, and one on another of the host's sites may differ.", "approximate_point_group": "C1", "shells": [{"nucleus": "⁹⁵Mo", "count": 1, "role": "the defect's own and the one with the most spin in HSE06", "place_Å": "1.09 0.04 -1.24", "neighbours": "6 O at 2.01 to 2.17 Å", "spin_on_each_atom": {"HSE06": 1.635, "DD-PBE0": 1.629, "r²SCAN": 1.599, "PBEsol": 1.327, "PBEsol on the mesh": 1.303}, "spin_in_its_sphere_in_HSE06": {"s": 0.007, "p": -0.001, "d": 1.487, "f": 0.001}, "isotropic_a_MHz": {"HSE06": 83.9, "DD-PBE0": 85.5, "r²SCAN": 74.7, "PBEsol": 45.9, "PBEsol on the mesh": 44.3}, "core's_part_of_a_in_HSE06_MHz": 18.1, "axial_b_MHz": {"HSE06": -10.4, "DD-PBE0": -10.4, "r²SCAN": -9.21, "PBEsol": -9.2, "PBEsol on the mesh": -9.32}, "principal_values_in_HSE06_MHz": [100, 88.1, 63.0], "axis_of_b_in_HSE06": "-0.08 0.71 -0.70", "quadrupole_coupling_eQVzz/h_MHz": {"HSE06": 7.71, "DD-PBE0": 7.67, "r²SCAN": 7.14, "PBEsol": 6.2, "PBEsol on the mesh": 6.05}, "η_in_HSE06": 0.42}, {"nucleus": "²⁷Al", "count": 1, "role": "the defect's own", "place_Å": "-1.09 -0.04 1.24", "from_the_nearest_atom_with_the_most_spin_Å": 3.3, "neighbours": "6 O at 1.94 to 2.15 Å", "spin_on_each_atom": {"HSE06": 0.006, "DD-PBE0": 0.006, "r²SCAN": 0.007, "PBEsol": 0.009, "PBEsol on the mesh": 0.008}, "spin_in_its_sphere_in_HSE06": {"s": 0.003, "p": 0.002}, "isotropic_a_MHz": {"HSE06": 11.8, "DD-PBE0": 12.0, "r²SCAN": 13.4, "PBEsol": 18.4, "PBEsol on the mesh": 18.0}, "axial_b_MHz": {"HSE06": 0.81, "DD-PBE0": 0.81, "r²SCAN": 0.81, "PBEsol": 0.78, "PBEsol on the mesh": 0.77}, "principal_values_in_HSE06_MHz": [13.4, 11.0, 10.9], "axis_of_b_in_HSE06": "0.71 0.06 -0.70", "quadrupole_coupling_eQVzz/h_MHz": {"HSE06": 4.93, "DD-PBE0": 4.92, "r²SCAN": 4.66, "PBEsol": 4.83, "PBEsol on the mesh": 4.84}, "η_in_HSE06": 0.39}, {"nucleus": "¹¹⁵In", "count": 1, "place_Å": "-1.08 0.03 -3.83", "from_the_nearest_atom_with_the_most_spin_Å": 3.38, "neighbours": "6 O at 2.16 to 2.28 Å", "spin_on_each_atom": {"HSE06": 0.01, "DD-PBE0": 0.011, "r²SCAN": 0.013, "PBEsol": 0.018, "PBEsol on the mesh": 0.017}, "spin_in_its_sphere_in_HSE06": {"s": 0.008, "p": 0.003, "d": 0.001}, "isotropic_a_MHz": {"HSE06": 115, "DD-PBE0": 118, "r²SCAN": 157, "PBEsol": 225, "PBEsol on the mesh": 209}, "axial_b_MHz": {"HSE06": 1.76, "DD-PBE0": 1.78, "r²SCAN": 1.73, "PBEsol": 1.95, "PBEsol on the mesh": 1.91}, "principal_values_in_HSE06_MHz": [119, 114, 113], "axis_of_b_in_HSE06": "0.78 -0.09 0.62", "quadrupole_coupling_eQVzz/h_MHz": {"HSE06": 181, "DD-PBE0": 181, "r²SCAN": 170, "PBEsol": 174, "PBEsol on the mesh": 174}, "η_in_HSE06": 0.26}, {"nucleus": "¹¹⁵In", "count": 1, "place_Å": "1.42 -2.14 1.22", "from_the_nearest_atom_with_the_most_spin_Å": 3.3, "neighbours": "6 O at 2.12 to 2.26 Å", "spin_on_each_atom": {"HSE06": 0.009, "DD-PBE0": 0.009, "r²SCAN": 0.011, "PBEsol": 0.014, "PBEsol on the mesh": 0.014}, "spin_in_its_sphere_in_HSE06": {"s": 0.008, "p": 0.002}, "isotropic_a_MHz": {"HSE06": 112, "DD-PBE0": 115, "r²SCAN": 147, "PBEsol": 198, "PBEsol on the mesh": 184}, "axial_b_MHz": {"HSE06": 1.76, "DD-PBE0": 1.78, "r²SCAN": 1.68, "PBEsol": 1.52, "PBEsol on the mesh": 1.66}, "principal_values_in_HSE06_MHz": [115, 110, 110], "axis_of_b_in_HSE06": "-0.02 -0.52 0.85", "quadrupole_coupling_eQVzz/h_MHz": {"HSE06": 143, "DD-PBE0": 143, "r²SCAN": 137, "PBEsol": 140, "PBEsol on the mesh": 141}, "η_in_HSE06": 0.57}, {"nucleus": "¹¹⁵In", "count": 1, "caution": "Some of these results are doubtful; see the notes after them.", "place_Å": "1.46 2.20 -3.83", "from_the_nearest_atom_with_the_most_spin_Å": 3.39, "neighbours": "6 O at 2.13 to 2.26 Å", "spin_on_each_atom": {"HSE06": 0.009, "DD-PBE0": 0.009, "r²SCAN": 0.011, "PBEsol": 0.01, "PBEsol on the mesh": 0.014}, "spin_in_its_sphere_in_HSE06": {"s": 0.008, "p": 0.003}, "isotropic_a_MHz": {"HSE06": 108, "DD-PBE0": 111, "r²SCAN": 138, "PBEsol": 111, "PBEsol on the mesh": 176}, "axial_b_MHz": {"HSE06": 2.21, "DD-PBE0": 2.24, "r²SCAN": 2.19, "PBEsol": 2.32, "PBEsol on the mesh": 2.05}, "principal_values_in_HSE06_MHz": [113, 106, 106], "axis_of_b_in_HSE06": "0.00 -0.57 0.83", "quadrupole_coupling_eQVzz/h_MHz": {"HSE06": 134, "DD-PBE0": 134, "r²SCAN": 129, "PBEsol": 134, "PBEsol on the mesh": 134}, "η_in_HSE06": 0.76, "notes_on_the_results": {"caution": ["Between the one k-point and the mesh, PBEsol differs by over a third in this shell's largest hyperfine coupling, so every method is rough there."]}}, {"nucleus": "¹¹⁵In", "count": 1, "place_Å": "-1.10 2.50 -0.93", "from_the_nearest_atom_with_the_most_spin_Å": 3.31, "neighbours": "6 O at 2.13 to 2.28 Å", "spin_on_each_atom": {"HSE06": 0.007, "DD-PBE0": 0.007, "r²SCAN": 0.008, "PBEsol": 0.009, "PBEsol on the mesh": 0.008}, "spin_in_its_sphere_in_HSE06": {"s": 0.006, "p": 0.001}, "isotropic_a_MHz": {"HSE06": 87.6, "DD-PBE0": 89.0, "r²SCAN": 113, "PBEsol": 127, "PBEsol on the mesh": 110}, "axial_b_MHz": {"HSE06": 1.13, "DD-PBE0": 1.13, "r²SCAN": 1.04, "PBEsol": 0.94, "PBEsol on the mesh": 0.93}, "principal_values_in_HSE06_MHz": [89.8, 86.6, 86.3], "axis_of_b_in_HSE06": "0.75 -0.66 0.03", "quadrupole_coupling_eQVzz/h_MHz": {"HSE06": -132, "DD-PBE0": -132, "r²SCAN": -125, "PBEsol": -123, "PBEsol on the mesh": -123}, "η_in_HSE06": 0.84}, {"nucleus": "¹¹⁵In", "count": 1, "place_Å": "-1.08 -2.50 -1.60", "from_the_nearest_atom_with_the_most_spin_Å": 3.37, "neighbours": "6 O at 2.11 to 2.28 Å", "spin_on_each_atom": {"HSE06": 0.005, "DD-PBE0": 0.006, "r²SCAN": 0.007, "PBEsol": 0.006, "PBEsol on the mesh": 0.007}, "spin_in_its_sphere_in_HSE06": {"s": 0.005, "p": 0.002}, "isotropic_a_MHz": {"HSE06": 69.7, "DD-PBE0": 70.9, "r²SCAN": 89.2, "PBEsol": 78.0, "PBEsol on the mesh": 87.1}, "axial_b_MHz": {"HSE06": 1.14, "DD-PBE0": 1.14, "r²SCAN": 1.08, "PBEsol": 1.07, "PBEsol on the mesh": 0.93}, "principal_values_in_HSE06_MHz": [72.0, 68.6, 68.5], "axis_of_b_in_HSE06": "0.73 0.68 0.02", "quadrupole_coupling_eQVzz/h_MHz": {"HSE06": -97.4, "DD-PBE0": -97.3, "r²SCAN": -92.0, "PBEsol": -91.0, "PBEsol on the mesh": -89.6}, "η_in_HSE06": 0.87}, {"nucleus": "¹⁷O", "count": 1, "place_Å": "0.36 1.19 0.24", "from_the_nearest_atom_with_the_most_spin_Å": 2.01, "neighbours": "1 Mo at 2.01 Å, 1 Al at 2.15 Å and 2 In at 2.25 to 2.28 Å", "spin_on_each_atom": {"HSE06": 0.039, "DD-PBE0": 0.04, "r²SCAN": 0.041, "PBEsol": 0.042, "PBEsol on the mesh": 0.042}, "spin_in_its_sphere_in_HSE06": {"p": 0.003}, "isotropic_a_MHz": {"HSE06": 1.24, "DD-PBE0": 1.16, "r²SCAN": -1.41, "PBEsol": -0.76, "PBEsol on the mesh": -0.99}, "core's_part_of_a_in_HSE06_MHz": 0.47, "axial_b_MHz": {"HSE06": -3.24, "DD-PBE0": -3.23, "r²SCAN": -3.2, "PBEsol": -3.08, "PBEsol on the mesh": -3.18}, "principal_values_in_HSE06_MHz": [6.66, -5.25, 2.29], "axis_of_b_in_HSE06": "-0.05 0.79 -0.62", "quadrupole_coupling_eQVzz/h_MHz": {"HSE06": -2.65, "DD-PBE0": -2.63, "r²SCAN": -2.64, "PBEsol": -2.65, "PBEsol on the mesh": -2.7}, "η_in_HSE06": 0.9}], "agreement_between_methods": {"about": "Each is against HSE06. The overlap is 1 − Σ|s − s′|/Σ(|s| + |s′|) over all atoms, and is 1 where their spins are the same. The counts and the mean are over the shells above that have a principal value of 5 MHz or more in HSE06, and the mean is of the changes' sizes, in the principal value whose axis lies nearest to that of HSE06's largest. DD-PBE0 has nearly HSE06's share of exact exchange in this host, so their agreement is little test.", "DD-PBE0": {"overlap_of_the_atoms'_spins": 1.0, "shells_with_the_same_sign_of_a": "8 of 8", "same_strongest_shell": true, "mean_change_in_the_largest_principal_value_percent": 2}, "r²SCAN": {"overlap_of_the_atoms'_spins": 0.98, "shells_with_the_same_sign_of_a": "7 of 8", "same_strongest_shell": true, "mean_change_in_the_largest_principal_value_percent": 27}, "PBEsol": {"overlap_of_the_atoms'_spins": 0.84, "shells_with_the_same_sign_of_a": "7 of 8", "same_strongest_shell": true, "mean_change_in_the_largest_principal_value_percent": 45}}, "host_crystal": {"space_group": "Ia-3", "primitive_cell_Å": ["5.0785 5.0785 5.0785", "5.0785 -5.0785 -5.0785", "-5.0785 5.0785 -5.0785"], "supercell_matrix": [[-1, 1, 0], [-1, -1, -2], [-1, -2, -1]], "nearest_image_Å": 14.4}, "run_times": ["a rough start in PBEsol or PBEsol+U, an HSE06 relaxation, and the couplings in HSE06 and then in the three other methods, and in PBEsol on a mesh, in VASP (160 atoms): 26,779 s on 32 vCPUs (Intel Xeon)."]}